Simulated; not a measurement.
{"formula": "SrCaAu", "space_group": "Pnma", "property": "optical response and colour of a metal", "method": {"name": "r²SCAN", "program": "dft", "known_error": "In our tests on 21 metals, its reflectance near 633 nm missed the measured one by 4 percentage points in the median, but by 19 to 28 in copper, TiN and AuAl₂, and in an earlier test by 38 in VN."}, "notes": ["The spectrum is that of independent particles, without local fields or spin–orbit coupling. The free electrons' damping isn't calculated, but taken as 0.1 eV. The transitions between bands are smeared by 0.1 eV, and their lifetimes, which would smooth peaks and dips, are left out.", "A reflectance is a flat surface's at normal incidence, and the colour is that of its mirror reflection in daylight. They and ε are means over polarisations. The film is free-standing and has that mean ε, and the sunlight is AM1.5G. The sphere is far smaller than the wavelength, and a value for a range is a mean over photon energy.", "r²SCAN puts the filled d bands of Au too high, so any transitions from them begin too low, in a true metal by some tenths of an eV.", "The lowest plasmon is taken as the first energy at which ε₁ rises through zero with an ε₂ under 2, or under 5 if that zero is sharp. The strongest peak of energy loss can lie far higher."], "values": {"unscreened_plasma_energy_of_free_electrons_eV": 2.91, "least_unscreened_plasma_energy_over_polarisations_eV": 2.62, "polarisation_of_plasmon_and_onset": "along b", "lowest_plasmon_eV": 3.48, "interband_onset_eV": null, "width_of_clear_window_above_plasmon_eV": 0.0, "reflectance_percent": {"450 nm": 65, "550 nm": 69, "633 nm": 69, "650 nm": 69}, "permittivity_at_633_nm": {"ε1": -11, "ε2": 11}, "interband_ε2": {"0.5 eV": 58, "0.75 eV": 34, "1 eV": 23, "1.25 eV": 23, "1.5 eV": 21, "2 eV": 10, "3 eV": 2.4, "5 eV": 5.1}, "plasmonic_quality_−ε1/ε2_at_633_nm": 0.98, "colour_CIELAB": {"L*": 87, "a*": -1, "b*": 3, "C*": 3}, "sunlight_absorbed_by_an_opaque_piece_percent": 35, "daylight_through_a_10_nm_film_percent": 44, "width_of_hyperbolic_range_eV": 0.0, "absorption_of_a_small_sphere_in_water_um2_per_um3": {"400 to 700 nm": 53, "700 to 1350 nm": 6.4}, "mean_interband_ε2_from_800_to_2500_nm": 29}, "structure": {"cell": {"a": 8.23, "b": 4.744, "c": 9.699}, "sites": [["Sr", "4c", 0.0253, 0.25, 0.1714], ["Ca", "4c", 0.143, 0.25, 0.5655], ["Au", "4c", 0.2701, 0.25, 0.8758]], "relaxed_in": "r²SCAN", "starting_structure": "a guess, made by putting other elements into another crystal's structure, and relaxing or resizing it with learned potentials"}, "ground_state": {"method": "r²SCAN", "program": "dft", "energy_above_hull_meV_per_atom": 8, "magnetic_order": "none"}, "notes_on_the_results": {"notes": ["The free electrons' plasma energy is 2.91 eV (2.6 along a, 3.3 along b and 2.7 along c). The plasmon is given for light polarised along b, where the crystal conducts best. With the transitions between bands, the lowest plasmon lies at 3.48 eV, where that polarisation's ε₁ rises through zero and ε₂, with the free electrons' part, is 1.2. By axis, the lowest plasmons are: 3.78 eV along a, 3.48 eV along b and 3.86 eV along c.", "Up to 8 eV, the mean ε₂ of the transitions between bands has a local peak of 5.1 at 5.0 eV. For light polarised along b, the ε₂ of the transitions between bands is already over 1 at 0.3 eV, the lowest energy that is looked at, so no onset is given. It is over 1 at the plasmon, so no clear window, in which it would stay under 1, opens there.", "At 633 nm, depending on the polarisation, it reflects 67% along a, 69% along b and 72% along c, a contrast of 5 points.", "Between 0.5 and 5 eV, a small sphere of it in water absorbs with its most prominent peak at 3.18 eV, where its cross-section for each volume is 128 μm² per μm³ and ε is −3.2 + 1.8i for the polarisation that absorbs most. The sphere's plasmon needs ε₁ near −3.5 and a small ε₂.", "From 5.39 eV to 5.86 eV, ε₁ is negative for one polarisation and positive for another, and that is the widest of several such stretches. But to count as hyperbolic it has to be larger in size than ε₂ in both, and no such range is 0.05 eV wide. Within that stretch it comes nearest at 5.77 eV, where ε is −0.09 + 3.9i along a, 0.28 + 3.9i along b and −0.24 + 3.5i along c.", "The remaining notes are on the crystal's structure and ground state.", "The crystal lies 8 meV per atom above another structure of this formula, one from Alexandria in space group Pbca."]}, "run_times": {"this_property": ["r²SCAN single point with independent-particle optics (12 atoms, 168 k-points, 84-point k-mesh for the optics, 222 bands, k·p interpolation between the k-points): 2.8 min on 4 vCPUs (AMD EPYC)."]}}